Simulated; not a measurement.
{"formula": "SeS", "space_group": "C2", "property": "surface energy and band edges", "of": {"face": "(3 1 0)", "terminations": ["S (out of SeS), with Se at 0.78 Å beneath it as cut", "Se (out of SeS), with S at 0.95 Å beneath it as cut"]}, "method": {"name": "r²SCAN+rVV10 on a slab", "program": "dft"}, "notes": ["The cut shares one plane's atoms unevenly between the two sides, and a face that ends in a whole plane can have very different values.", "The cut breaks no bond between nearest neighbours.", "The slab's two sides differ, so its energy and stress are their means, and any pair of numbers is in the order of the terminations.", "The slab is bare and stoichiometric. A learned potential (PET-OMat) chose its cut.", "The remaining notes are on the crystal's structure and ground state.", "The gap in r²SCAN+rVV10 is typically 20 to 30% too narrow, by our tests."], "caution": "Some of these results are doubtful; see the notes after them.", "structure": {"cell": {"a": 8.059, "b": 5.379, "c": 5.013, "beta": 89.93}, "sites": [["Se", "4c", 0.1086, 0, 0.1683], ["S", "4c", 0.0966, 0.3586, 0.3541]], "relaxed_in": "r²SCAN+rVV10", "starting_structure": "a calculated one from the Alexandria database", "slab": {"atoms": 40, "thickness_A": 24.0, "surface_cell": {"a": 5.01, "b": 9.02, "gamma": 90.0}}}, "values": {"mean_surface_energy_J_per_m2": null, "ionisation_energy_eV": null, "electron_affinity_eV": null}, "ground_state": {"method": "r²SCAN+rVV10", "program": "dft", "energy_above_hull_meV_per_atom": 56, "magnetic_order": "none"}, "notes_on_the_results": {"notes": ["As cut, the slab has an electric field inside, from a polar cut or from charge that passes between its sides, and it wasn't relaxed. Another termination of this face needn't have one. Such a field tilts a slab's levels, and makes its energy depend on its thickness. So its figures are unreliable, and none is given as a value.", "The remaining notes are on the crystal's structure and ground state.", "The crystal's relaxation moved far from the starting structure.", "Another structure of this formula, one built by analogy with a form of TeSe, in space group P1, lies 13 meV per atom below the crystal."], "on_the_method": {"known_error": "None applies, since it gives no value."}}, "run_times": {"this_property": ["The learned potential PET-OMat, first guess at the structure, which DFT may not use (4 atoms): 12 s on 4 vCPUs (AMD EPYC).", "The learned potential PET-OMat, screening and relaxations of candidate slabs, 4 runs (at most 128 atoms): from 27 s (1 face) to 3.4 min (12 faces) on 16 vCPUs, summing to 6.0 min.", "r²SCAN+rVV10 single point, 7 runs: from 14 s (24 atoms, 20 k-points, cell with vacuum) to 88 s (24 atoms, 132 k-points, cell with vacuum) on 16 vCPUs (AMD EPYC), summing to 4.5 min.", "r²SCAN+rVV10 single point, 5 runs: from 6 s (4 atoms, 108 k-points) to 17 s (16 atoms, 16 k-points, cell with vacuum) on 4 vCPUs (AMD EPYC), summing to 49 s.", "r²SCAN+rVV10 relaxation in a fixed cell (16 atoms, 12 k-points, cell with vacuum, 11 steps): 23 s on 16 vCPUs (AMD EPYC).", "r²SCAN+rVV10 single point with band energies, 2 runs (4 atoms, bands at 1 k-point): 5 s (75 k-points) and 6 s (90 k-points) on 4 vCPUs (AMD EPYC).", "HSE06 single point with band energies (4 atoms, 90 k-points, bands at 5 k-points): 13 s on 16 vCPUs (AMD EPYC).", "Together these used 3.0 vCPU-hours.", "These runs were for 4 cuts of its faces together."]}}